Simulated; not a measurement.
{"step": "AlH(CH3)Cl* → AlH(CH3)* + Cl*", "face": "RuAl(110)", "about": "Part of a network of reactions for the thermal atomic layer deposition of RuAl on itself. The slab was cut from the crystal at rev-vdW-DF2's lattice (a = 2.993 Å), and is 6.3 Å thick, with its lowest 50% of atoms held and Al and Ru outermost. In rev-vdW-DF2 its surface energy is 42% above that of the lowest face that was tried, (100), at chemical potentials midway between those of the film's equilibria with its two neighbouring solids. In rev-vdW-DF2's tests of this slab with Cl, CO and an adatom, a finer k-mesh than the energies' moved an energy of adsorption by up to 0.007 eV (0.4%), a wider cell (where the site was the same) by 0.01 eV (0.6%), and more held layers by 0.05 eV (2.7%), where the percentages are of those energies' mean size. The clean slab has no moment in rev-vdW-DF2, but r²SCAN+rVV10 has a magnetic state that is 1 meV an atom lower, which isn't used.", "method": "Plane-wave PAW DFT in our DFT code. rev-vdW-DF2 made the structures and vibrations, from starts that learned potentials proposed, and r²SCAN+rVV10, optB88-vdW and RPBE are single points on those structures. optB88-vdW is close kin to rev-vdW-DF2, so their agreement shows little, and RPBE has no dispersion, so it binds large fragments too weakly. A star marks what is adsorbed. Each fragment is alone in its cell on a clean face, where a film that grows is crowded and rough. Energies are electronic, with no zero-point energy unless they say so. The slab is Al32Ru32, with its lowest 32 atoms held, in a cell of 1.01 nm² by 25 Å, with a dipole correction. Its k-mesh is 2×2 shifted for structures and 3×3 for energies, which are extrapolated from a Gaussian smearing of 0.2 eV. Each energy had a search for lower electronic states. rev-vdW-DF2's also tested for a magnet, and the other methods have spin only where it found one. Wavenumbers are with the slab held still, so by the reduced mass the stretch of a bond to one of its atoms is too low, by up to about half where that atom is much the lighter. Reactants and products are each at their lowest found, and apart, from runs that aren't among those timed here. Free molecules and solids were relaxed in rev-vdW-DF2 too, in cells and meshes of their own, and each method has one cutoff for them and the slab. Atoms count as bonded within 1.22 times the sum of their covalent radii plus 0.1 Å, and hollows of different stacking aren't told apart.", "search": "The learned potential PET-MAD began 18 scans and 40 guesses with the bonds half made, and refined the lowest, which it also tried at 24 other places. Another learned potential climbed from 32 copies of the lowest tops. DFT tried 3 of the lowest paths, and a lower one may exist. Moves between sites and conformers are taken to be faster than the step. One calculator jumped between all these structures, which is the likely cause of any warning on its trajectory's energy.", "known_errors": ["Against 15 barriers of small molecules on Ru, Rh, Ir and NiAl, derived from measurements (three are those of functionals that match molecular beams, one of them RPBE), the mean absolute error was 0.41 eV (46% of the mean size) in rev-vdW-DF2, 0.50 (55%) in r²SCAN+rVV10, 0.35 (39%) in optB88-vdW and 0.16 (18%) in RPBE. On average rev-vdW-DF2 put the 7 from the gas 0.56 eV (77%) too low, the 5 splittings on the surface 0.29 eV (31%) too low and the 3 recombinations 0.28 eV (22%) too high. In rev-vdW-DF2, 29 differences between them of over 0.2 eV (0.87 on average) were 58% off, and 86% had the right sign. So rev-vdW-DF2 missed our pass mark (0.2 eV and 25%, with differences under 50% off and 85% right in sign). RPBE met it. Trends between faces are barely tested. No measured case had a halogen, a precursor or a large ligand, or was on Mo or a silicide.", "In all 26 whole reactions that were checked against tabulated enthalpies (of metal halides, carbonyls and RuO₄), all four methods put the way from the gaseous precursor to the film too far uphill, by a mean 1.6 to 1.9 eV a molecule (47% to 57% of the mean size). Their spread doesn't show this error, and how it's shared among the steps is unknown.", "A random 162 steps were searched again on PET-MAD alone, about three times as hard and from another seed. In rev-vdW-DF2 its top was over 0.1 eV lower (about 14% of a typical barrier) in 24, and that much higher in 11. Only 10 of the lower ones were converged saddles that lead to the products, and those were at most 0.5 eV lower.", "As a test of the program alone, VASP made r²SCAN+rVV10 single points on the same structures for 1099 steps of smaller fragments without spin. Its barriers differed from our DFT code's by a mean 0.004 eV (0.6% of their mean size), and by at most 0.03."], "outcome": "The top is a saddle that was converged on DFT's forces, with a negative curvature along its mode. DFT relaxations from its two sides gave the structures before and after it. Those could stop at 0.05 eV/Å, so either may be a shelf and no true minimum.", "top_above_the_reactants_eV": {"rev-vdW-DF2": 0.08, "r²SCAN+rVV10": 0.08, "optB88-vdW": 0.11, "RPBE": 0.13, "range": "0.05 eV, of values near zero (0.03 eV without RPBE)"}, "top_above_the_free_molecule_eV": {"rev-vdW-DF2": -2.84, "r²SCAN+rVV10": -3.2, "optB88-vdW": -2.71, "RPBE": -1.98, "range": "1.22 eV, 45% of their mean size (0.49 eV without RPBE)", "signs": "agree"}, "reaction_energy_eV": {"rev-vdW-DF2": -0.16, "r²SCAN+rVV10": -0.2, "optB88-vdW": -0.1, "RPBE": -0.07, "range": "0.13 eV, 98% of their mean size (0.10 eV without RPBE)", "signs": "agree"}, "rates": {"about": "By transition-state theory, at kT/h over the highest in free energy of the top and the two sides, with no tunnelling, diffusion or count of equivalent paths. Where two fragments meet, a constant is per site, and is to be multiplied by both coverages. The adsorbate's atoms vibrate harmonically on a rigid slab, with imaginary modes and those under 50 cm⁻¹ raised to that, which understates the entropy of what is loosely bound.", "°C": [200, 300, 400], "forward": {"rev-vdW-DF2_zero_point_change_to_the_top_eV": -0.02, "rev-vdW-DF2_prefactor_over_the_top_at_300_°C_per_s": "2.8e+12", "log10_rate_constant_per_s": {"rev-vdW-DF2": [11.7, 11.9, 12.0], "r²SCAN+rVV10": [11.7, 11.9, 12.0], "optB88-vdW": [11.4, 11.6, 11.8], "RPBE": [11.2, 11.5, 11.6], "range": [0.5, 0.4, 0.4], "range_without_RPBE": [0.3, 0.3, 0.2]}}, "backward": {"rev-vdW-DF2_zero_point_change_to_the_top_eV": -0.01, "rev-vdW-DF2_prefactor_over_the_top_at_300_°C_per_s": "2.9e+12", "log10_rate_constant_per_s": {"rev-vdW-DF2": [9.9, 10.4, 10.7], "r²SCAN+rVV10": [9.5, 10.1, 10.4], "optB88-vdW": [10.3, 10.7, 10.9], "RPBE": [10.4, 10.8, 11.0], "range": [0.9, 0.7, 0.6], "range_without_RPBE": [0.8, 0.6, 0.5]}}, "from_the_gas": {"about": "Of an ideal gas that is trapped at every collision, and then either leaves or takes this step, on 15 sites a nm².", "collisions_per_site_and_s_at_10_Pa": [9100.0, 8300.0, 7600.0], "log10_chance_per_collision": {"rev-vdW-DF2": [0.0, 0.0, 0.0], "r²SCAN+rVV10": [0.0, 0.0, 0.0], "optB88-vdW": [0.0, 0.0, 0.0], "RPBE": [0.0, 0.0, 0.0], "range": [0.0, 0.0, 0.0], "range_without_RPBE": [0.0, 0.0, 0.0]}}}, "in_rev-vdW-DF2": {"apart": {"AlH(CH3)Cl*": "Al to 1 Al and 2 Ru; Cl to 1 Ru; H to 1 Ru", "AlH(CH3)*": "Al to 2 Al and 2 Ru; H to 1 Ru", "Cl*": "Cl to 1 Al and 2 Ru"}, "along_the_path": {"before": {"eV_against_the_top_on_the_structures_mesh": -0.09, "parting_Al1–Cl6_Å": 2.27, "bonded": "Al to 1 Al and 2 Ru; Cl to 1 Ru; H to 1 Ru"}, "top": {"eV_against_the_top_on_the_structures_mesh": 0.0, "parting_Al1–Cl6_Å": 2.64, "bonded": "Al to 2 Al and 2 Ru; Cl to 1 Al and 1 Ru; H to 1 Ru"}, "after": {"eV_against_the_top_on_the_structures_mesh": -0.25, "parting_Al1–Cl6_Å": 3.31, "bonded": "Al to 2 Al and 2 Ru; Cl to 1 Al and 2 Ru; H to 1 Ru"}}, "at_the_top": {"bonds_to_the_slab_Å": {"Al1–Ru(s)": [2.44, 2.56], "Al1–Al(s)": [2.84, 3.08], "Cl6–Al(s)": [2.53], "Cl6–Ru(s)": [2.55], "H7–Ru(s)": [1.66]}, "own_bonds_Å": {"Al1–C2": 1.95, "C2–H3": 1.1, "C2–H4": 1.1, "C2–H5": 1.1, "Al1–Cl6": 2.64, "Al1–H7": 2.01}, "bader_charge_e": 0.2, "bader_charges_e": {"Al1": 1.93, "C2": -0.72, "H3": 0.01, "H4": 0.01, "H5": 0.01, "Cl6": -0.71, "H7": -0.32}, "work_function_eV": {"clean": 4.91, "with_it": 4.83}, "d_band_centre_of_the_bonded_atoms_when_clean_eV": -0.83, "largest_move_of_a_slab_atom_Å": 0.15, "wavenumbers_cm-1": "46i 56 64 104 135 148 183 215 232 255 577 636 650 670 1175 1396 1398 1775 2937 3009 3024", "structure_Å": "Al1 0.00 0.00 2.03; C2 -0.37 0.27 3.93; H3 0.50 -0.04 4.54; H4 -0.56 1.33 4.13; H5 -1.23 -0.32 4.26; Cl6 -0.16 -2.63 2.21; H7 1.33 1.47 1.69; Al(s) 1.82 -1.36 -0.06; Al(s) -1.62 1.06 -0.05; Ru(s) 1.01 1.10 0.10; Ru(s) -0.87 -1.41 0.08; Al(s) 0.15 -3.85 0.02"}}, "notes": ["No barrier was sought between the gas and its adsorbed state."], "run_times": ["a search for a fragment's poses with the learned potential PET-MAD (71 atoms): 251 s on 16 vCPUs (AMD EPYC).", "a search for a step's saddles with the learned potential PET-MAD (71 atoms): 509 s on 16 vCPUs (AMD EPYC).", "rev-vdW-DF2 search for a saddle and its ends in our DFT code, with the learned potential PET-MAD choosing the steps (71 atoms): 482 s on 16 vCPUs (AMD EPYC).", "rev-vdW-DF2 relaxation of a slab in our DFT code (64 atoms): 22 s on 16 vCPUs (AMD EPYC).", "rev-vdW-DF2 single point on a slab in our DFT code, with a search for lower electronic states, 3 runs (64 to 71 atoms): 15 to 615 s each on 16 vCPUs (AMD EPYC, Intel Xeon).", "r²SCAN+rVV10 single point on a slab in our DFT code, with a search for lower electronic states, 2 runs (64 to 71 atoms): 97 to 202 s each on 16 vCPUs (AMD EPYC, Intel Xeon).", "optB88-vdW single point on a slab in our DFT code, with a search for lower electronic states, 2 runs (64 to 71 atoms): 29 to 65 s each on 16 vCPUs (AMD EPYC, Intel Xeon).", "RPBE single point on a slab in our DFT code, with a search for lower electronic states, 2 runs (64 to 71 atoms): 24 to 38 s each on 16 vCPUs (AMD EPYC).", "searches for saddles and their ends with a learned potential, and not DFT (71 atoms): 20 s on one shared H100.", "rev-vdW-DF2 force constants of an adsorbate by finite differences in our DFT code, 2 runs (71 atoms): 293 to 577 s each on 16 vCPUs (Intel Xeon)."]}